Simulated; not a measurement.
{"title": "First ligand exchange, on hydroxylated bixbyite Y₂O₃(111), with 3.1 bridging OH per nm²: YCp₃ binds at O–H and loses Cp as CpH", "sort": "first ligand exchange", "process": "Steps of this sort occur in a precursor's half-cycle of atomic layer deposition. These molecules and this surface are one of many combinations that were calculated for comparison, and need not be a working process.", "equation": "O–H* + YCp₃ → O–Y(C₅H₅)₂* + CpH", "notation": "A star marks what is bound to the surface. Cp is cyclopentadienyl.", "surface": "hydroxylated bixbyite Y₂O₃(111), with 3.1 bridging OH per nm²", "molecules": ["YCp₃, tris(cyclopentadienyl)yttrium", "CpH, cyclopentadiene"], "series": [{"series": "on several surfaces: YCp₃ binds at X–H and loses Cp as CpH", "what_changes": "the surface", "here": "hydroxylated bixbyite Y₂O₃(111), with 3.1 bridging OH per nm²"}, {"series": "on hydroxylated bixbyite Y₂O₃(111), with 3.1 bridging OH per nm²: YL₃ binds at O–H and loses L as HL", "what_changes": "the ligand L", "here": "Cp"}, {"series": "on hydroxylated bixbyite Y₂O₃(111), with 3.1 bridging OH per nm²: YCp₃ loses one Cp after another, the first as it arrives from the gas", "what_changes": "the number of ligands already lost", "here": 0}], "method": {"slab": "The slab was cut from the bulk crystal, with 3 trilayers, of which the lowest is held. Water was split on it, at places that were sought with the learned potential PET-MAD and ranked in r²SCAN+rVV10. Its back has the same ending, which is held too. The cell has r²SCAN+rVV10's own lattice constants. For this record DFT relaxed all but the 49 held atoms of the slab's 138 (Y₄₈H₁₂O₇₈), in a periodic cell of 14.97 by 14.97 Å at 120° (1.94 nm²) that is 27.5 Å high.", "dft": "Plane-wave PAW DFT in our DFT code, with a cutoff of 540 eV (around which the plane waves fade out), the Γ point alone, Gaussian smearing of 0.01 eV and a dipole correction. Each gas is one molecule in a box, at the same cutoff. Structures were converged on r²SCAN+rVV10's own forces, to 0.03 eV/Å unless a doubt says otherwise, by our optimiser, in which a learned potential only chooses the next point. Each energy is then a single point with a search for lower electronic states, magnetic ones included. The values in HSE06-D3(BJ), rev-vdW-DF2, RPBE and ωB97M-V are such single points on r²SCAN+rVV10's structures, and not those methods' own minima or saddles. RPBE has no dispersion term, so can put a state that dispersion binds, as it does a large adsorbed molecule, far too high.", "search": "Paths were searched with the potential PET-MAD (PET-MAD-S 1.6, learned from r²SCAN without spin), with D3(BJ) added. From 16 choices of reacting atoms it relaxed 224 poses with the bonds half made, tried to climb from 32 of them to saddles, and drove the bonds from 20 other starts, and found 39 paths, repeats included. The choices were of these sorts: at an OH bonded to three Y, with that group's own hydrogen; at an OH bonded to three Y, with the proton of a neighbour, an OH bonded to three Y; at an O atom bonded to four Y, with the proton of a neighbour, an OH bonded to three Y; at an OH bonded to three Y, with that group's own hydrogen, from a start that also touches an O atom bonded to four Y; at an OH bonded to three Y, with that group's own hydrogen, from a start that also touches an OH bonded to three Y; at an OH bonded to three Y, with that group's own hydrogen, from a start that also touches an O atom bonded to three Y. A second learned potential made 192 further searches for saddles and relaxed 200 poses of the adsorbed gas. 8 of the lowest paths were then tried in DFT. The record gives one that runs downhill from the gas if there is one, and otherwise the lowest, preferring those without side reactions. Each saddle has a negative curvature in DFT, and was followed down on both sides. A lower path, or another reaction altogether, may exist. Any barrier between the gas and the path's start wasn't searched for in DFT.", "zero_point_terms": "They are harmonic, from the vibrations of 19 atoms at and around the reacting bonds, with all the others held. Each is for r²SCAN+rVV10's own states, and needn't suit a method whose value is between others. None is given for a value whose free molecule isn't wholly among those atoms.", "warnings": "The optimiser's points go through the program's interface for dynamics, which can warn of a trajectory's energy whenever the search jumps to an unrelated structure. A real change of electronic state at a given structure shows against its single point, and is then listed as a doubt."}, "known_errors": ["This sort of step missed our check against measurements. Against 4 measured apparent activation energies, of silanes with silica's OH and of water with Al–CH₃, with zero-point terms added, r²SCAN+rVV10 was off by 0.27 eV on average (31% of their mean size), and too low in 2. On the same structures the error was 0.26 eV (30%) in HSE06-D3(BJ), 0.28 eV (33%) in rev-vdW-DF2, 0.48 eV (56%) in RPBE. Of 5 differences over 0.3 eV between those cases, r²SCAN+rVV10 had the right sign in 3, and was off by 0.45 eV (55%) on average. One reference was measured in supercritical CO₂, and one is our slope through two measured rates. No barrier of a metal precursor, or on a nitride, was checked. As a rough test of energies, one molecule's ligand exchanges in r²SCAN+rVV10 released this share of a whole cycle's measured heat, which includes the film's condensation: 72% for Al₂O₃.", "In 97 random steps of this kind, searched with one potential, a second search with twice the tries found a path more than 0.1 eV lower, or one with no barrier, in 16, where barriers averaged 0.9 eV. Three slower ones hadn't ended, and neither search can find a mechanism that wasn't among its routes.", "On our structures, mostly of non-metals, VASP's single points repeated 133 of r²SCAN+rVV10's barriers to 0.008 eV on average (1% of their mean size), and 159 reaction energies to 0.012 eV (1%). A finer k-mesh moved such values by under 0.01 eV on average (under 1%), and by 0.17 eV at most.", "Energies are electronic ones, extrapolated to no smearing, with no zero-point, thermal or entropy terms and no spin–orbit coupling. They hold for this slab and coverage, and the slab's size wasn't varied for this case."], "doubts": ["Some of these results are doubtful; see the notes after them."], "reacting_bonds": {"site_and_mechanism": "at an OH bonded to three Y, with that group's own hydrogen, from a start that also touches an O atom bonded to three Y", "bonds_to_form": ["H135–C140", "Y139–O129"], "bonds_to_break": ["O129–H135"], "pairs_that_the_search_drew_together": ["Y139–O123"], "bonds_free_to_break_or_stay": ["Y139–C140", "Y139–C141", "Y139–C142", "Y139–C143", "Y139–C144"]}, "outcome": "One saddle was found on the path. The path's largest rise is from the adsorbed complex to the products apart.", "values": [{"quantity": "barrier", "definition": "The energy of the saddle less that of the adsorbed complex. The path itself starts 0.10 eV above the latter, and no barrier between those two was calculated.", "eV": {"r²SCAN+rVV10": 0.8, "HSE06-D3(BJ)": 0.8, "rev-vdW-DF2": 0.71, "RPBE": 0.98, "ωB97M-V": 1.03}, "agreement": "The slab's 4 methods with dispersion span 0.32 eV, or 40% of r²SCAN+rVV10's value.", "zero_point_term_to_add_eV": {"r²SCAN+rVV10": -0.13}}, {"quantity": "saddle's energy from the gas", "definition": "The energy of the saddle less that of the reactants apart. It's negative where the saddle lies below the gas's level.", "eV": {"r²SCAN+rVV10": -0.8, "HSE06-D3(BJ)": -1.04, "rev-vdW-DF2": -0.55, "RPBE": 1.48, "ωB97M-V": -0.62}, "agreement": "The slab's 4 methods with dispersion agree on the sign, and span 0.49 eV, or 61% of r²SCAN+rVV10's value. RPBE, without dispersion, has the opposite sign to r²SCAN+rVV10."}, {"quantity": "reverse barrier", "definition": "The energy of the saddle less that of the path's end.", "eV": {"r²SCAN+rVV10": 0.38, "HSE06-D3(BJ)": 0.48, "rev-vdW-DF2": 0.46, "RPBE": 0.88, "ωB97M-V": 0.63}, "agreement": "The slab's 4 methods with dispersion span 0.25 eV, or 66% of r²SCAN+rVV10's value.", "zero_point_term_to_add_eV": {"r²SCAN+rVV10": -0.11}}, {"quantity": "largest rise", "definition": "Each method's own largest rise from one state to a later one, between the reactants and the products, among the states that it calculated. In r²SCAN+rVV10 it's from the adsorbed complex to the products apart.", "eV": {"r²SCAN+rVV10": 0.88, "HSE06-D3(BJ)": 0.87, "rev-vdW-DF2": 0.71, "RPBE": 1.48, "ωB97M-V": 1.03}, "agreement": "The slab's 4 methods with dispersion span 0.32 eV, or 36% of r²SCAN+rVV10's value.", "zero_point_term_to_add_eV": {"r²SCAN+rVV10": -0.06}}, {"quantity": "adsorption energy", "definition": "The energy of the adsorbed complex less that of the reactants apart. It's negative where the gas binds. The value includes a change of the surface's own, in which Y110–O131 parted. Only places near the reacting sites were searched.", "eV": {"r²SCAN+rVV10": -1.6, "HSE06-D3(BJ)": -1.85, "rev-vdW-DF2": -1.26, "RPBE": 0.49, "ωB97M-V": -1.65}, "agreement": "The slab's 4 methods with dispersion agree on the sign, and span 0.59 eV, or 37% of r²SCAN+rVV10's value. RPBE, without dispersion, has the opposite sign to r²SCAN+rVV10."}, {"quantity": "reaction energy", "definition": "The energy of the products apart less that of the reactants apart. It's negative where the step releases energy. The surface after was relaxed from this path's end, and may not be in its lowest form.", "eV": {"r²SCAN+rVV10": -0.72, "HSE06-D3(BJ)": -0.97, "rev-vdW-DF2": -0.64, "RPBE": 0.32, "ωB97M-V": -0.75}, "agreement": "The slab's 4 methods with dispersion agree on the sign, and span 0.33 eV, or 46% of r²SCAN+rVV10's value. RPBE, without dispersion, has the opposite sign to r²SCAN+rVV10."}, {"quantity": "reaction energy to the lowest product found", "definition": "The same equation's energy, to the lowest product of a separate search over sites and conformers, which a learned potential proposed and DFT relaxed. No path to that product was calculated. This case's series take this value. Its route or site, before it relaxed: at an OH bonded to three Y, with that group's own hydrogen, from a start that also touches an OH bonded to three Y. In it O128 is bonded to Y139, Y108, Y106 and Y117; O130 is bonded to H136, Y139 and Y117.", "eV": {"r²SCAN+rVV10": -0.8, "HSE06-D3(BJ)": -1.11, "rev-vdW-DF2": -0.75, "RPBE": -0.08, "ωB97M-V": -0.81}, "agreement": "The slab's 4 methods with dispersion agree on the sign, and span 0.36 eV, or 45% of r²SCAN+rVV10's value. RPBE, without dispersion, has the same sign as r²SCAN+rVV10."}, {"quantity": "reaction energy before anything leaves", "definition": "The energy of the path's end less that of the reactants apart.", "eV": {"r²SCAN+rVV10": -1.18, "HSE06-D3(BJ)": -1.52, "rev-vdW-DF2": -1.01, "RPBE": 0.59, "ωB97M-V": -1.26}, "agreement": "The slab's 4 methods with dispersion agree on the sign, and span 0.51 eV, or 43% of r²SCAN+rVV10's value. RPBE, without dispersion, has the opposite sign to r²SCAN+rVV10."}, {"quantity": "desorption energy of what leaves", "definition": "The energy of the products apart less that of the path's end. It includes the surface's relaxation afterwards, and no barrier to it was searched for.", "eV": {"r²SCAN+rVV10": 0.46, "HSE06-D3(BJ)": 0.55, "rev-vdW-DF2": 0.38, "RPBE": -0.28, "ωB97M-V": 0.51}, "agreement": "The slab's 4 methods with dispersion agree on the sign, and span 0.17 eV, or 37% of r²SCAN+rVV10's value. RPBE, without dispersion, has the opposite sign to r²SCAN+rVV10.", "zero_point_term_to_add_eV": {"r²SCAN+rVV10": -0.03}}], "rate_constants": {"about": "log₁₀ of rates in s⁻¹ over one saddle at one site, by harmonic transition-state theory. Each takes its method's energies, and r²SCAN+rVV10's quantum vibrations of the atoms that the zero-point terms cover, with those under 50 cm⁻¹ raised to that. The spread is that of the methods with dispersion. It isn't the whole error, since tunnelling, other paths, anharmonic motion and the other atoms' entropy are left out. None is given where a barrier is too low for the theory, or from a molecule that the method binds by under 3kT. They haven't been checked against measurements, and aren't rates of growth or etching.", "tables": [{"of": "From the adsorbed complex over the saddle. The molecule can desorb instead, so this doesn't rank gases by how readily they react.", "rates": [{"celsius": 100, "log10_per_second": {"r²SCAN+rVV10": 3.9, "HSE06-D3(BJ)": 3.9, "rev-vdW-DF2": 5.2, "RPBE": null, "ωB97M-V": 0.8}, "spread_in_decades": 4.4}, {"celsius": 200, "log10_per_second": {"r²SCAN+rVV10": 5.8, "HSE06-D3(BJ)": 5.8, "rev-vdW-DF2": 6.8, "RPBE": null, "ωB97M-V": 3.4}, "spread_in_decades": 3.4}, {"celsius": 300, "log10_per_second": {"r²SCAN+rVV10": 7.1, "HSE06-D3(BJ)": 7.1, "rev-vdW-DF2": 7.9, "RPBE": null, "ωB97M-V": 5.1}, "spread_in_decades": 2.8}, {"celsius": 400, "log10_per_second": {"r²SCAN+rVV10": 8.0, "HSE06-D3(BJ)": 8.0, "rev-vdW-DF2": 8.7, "RPBE": null, "ωB97M-V": 6.3}, "spread_in_decades": 2.4}]}, {"of": "Backwards from the path's end over the saddle. The molecule can desorb instead, so this doesn't rank gases by how readily they react.", "rates": [{"celsius": 100, "log10_per_second": {"r²SCAN+rVV10": 8.1, "HSE06-D3(BJ)": 6.7, "rev-vdW-DF2": 7.0, "RPBE": null, "ωB97M-V": 4.7}, "spread_in_decades": 3.4}, {"celsius": 200, "log10_per_second": {"r²SCAN+rVV10": 8.9, "HSE06-D3(BJ)": 7.8, "rev-vdW-DF2": 8.0, "RPBE": null, "ωB97M-V": 6.2}, "spread_in_decades": 2.7}, {"celsius": 300, "log10_per_second": {"r²SCAN+rVV10": 9.4, "HSE06-D3(BJ)": 8.5, "rev-vdW-DF2": 8.7, "RPBE": null, "ωB97M-V": 7.2}, "spread_in_decades": 2.2}, {"celsius": 400, "log10_per_second": {"r²SCAN+rVV10": 9.7, "HSE06-D3(BJ)": 9.0, "rev-vdW-DF2": 9.2, "RPBE": null, "ωB97M-V": 7.9}, "spread_in_decades": 1.8}]}]}, "states": {"about": "All of these are r²SCAN+rVV10's, unless a key names another method. An atom's number is its place in the cell, and a bonded neighbour is any atom within about 1.3 times the sum of the covalent radii, which at a saddle can be a mere contact. Energies count from the surface before the step, with any arriving gas far away. An imaginary wavenumber is from DFT's curvature along a direction that the optimiser's model gave, so its size is a lower limit. Stiff vibrations are the harmonic ones above 1300 cm⁻¹, of the atoms around the reacting bonds alone. A slab's gap and edges are those of the whole thin slab at its k-points, surface states and underside included, so they aren't the material's own. Where a molecule has no bound empty level, its LUMO is a state of its box. The dipole is the whole cell's, and is positive where its positive end is on top.", "in_order": [{"state": "the surface before the step", "is": "a minimum", "lengths_Å": {"O129–H135": 0.96}, "stiff_vibrations_per_cm": [3838], "bonded_neighbours_Å": {"O123": "Y107 2.16, Y110 2.22, Y102 2.25", "O129": "H135 0.96, Y108 2.40, Y107 2.45, Y116 2.47", "H135": "O129 0.96"}, "bader_charges_e": {"O123": -1.46, "O129": -1.36, "H135": 0.56}, "gap_eV": {"r²SCAN+rVV10": 3.87, "HSE06-D3(BJ)": 4.67}, "band_edges_from_the_vacuum_eV": {"r²SCAN+rVV10": {"highest_filled": -5.13, "lowest_empty": -1.26}, "HSE06-D3(BJ)": {"highest_filled": -5.8, "lowest_empty": -1.14}}, "dipole_e_Å": 0.03}, {"state": "the arriving gas", "is": "a molecule of YC₁₅H₁₅", "lengths_Å": {"Y139–C140": 2.66, "Y139–C141": 2.66, "Y139–C142": 2.68, "Y139–C143": 2.72, "Y139–C144": 2.68}, "bonded_neighbours_Å": {"Y139": "15 C at 2.66 to 2.72", "C140": "H145 1.08, C141 1.41, C144 1.42, Y139 2.66", "C141": "H146 1.08, C140 1.41, C142 1.42, Y139 2.66", "C142": "H147 1.08, C143 1.41, C141 1.42, Y139 2.68", "C143": "H148 1.08, C142 1.41, C144 1.41, Y139 2.72", "C144": "H149 1.08, C143 1.41, C140 1.42, Y139 2.68"}, "bader_charges_e": {"Y139": 1.96, "C140": -0.15, "C141": -0.15, "C142": -0.17, "C143": -0.12, "C144": -0.17}, "homo_lumo_gap_eV": {"r²SCAN+rVV10": 2.79, "HSE06-D3(BJ)": 3.49}}, {"state": "the adsorbed complex", "is": "a minimum off the path, the lowest that was found with the gas whole, which may lie at another site", "energy_eV": -1.6, "lengths_Å": {"Y139–C140": 2.76, "Y139–C141": 2.76, "Y139–C142": 2.71, "Y139–C143": 2.71, "Y139–C144": 2.72, "Y139–O131": 2.31, "H168–Y103": 2.46}, "bonded_neighbours_Å": {"Y103": "O121 2.25, O99 2.27, O78 2.27, O100 2.28, O93 2.29, O131 2.50, H168 2.46", "O131": "H137 0.97, Y139 2.31, Y103 2.50, Y115 2.61", "Y139": "O131 2.31, 15 C at 2.68 to 2.85", "C140": "H145 1.08, C141 1.40, C144 1.42, Y139 2.76", "C141": "H146 1.08, C140 1.40, C142 1.41, Y139 2.76", "C142": "H147 1.08, C143 1.41, C141 1.41, Y139 2.71", "C143": "H148 1.08, C144 1.41, C142 1.41, Y139 2.71", "C144": "H149 1.08, C143 1.41, C140 1.42, Y139 2.72", "H168": "C163 1.08, Y103 2.46"}, "bader_charges_e": {"Y103": 2.21, "O131": -1.35, "Y139": 2.01, "C140": -0.17, "C141": -0.12, "C142": -0.17, "C143": -0.13, "C144": -0.17, "H168": -0.04, "sum over the atoms from the gas": -0.12}, "gap_eV": {"r²SCAN+rVV10": 3.13, "HSE06-D3(BJ)": 3.56}, "dipole_e_Å": -0.53, "other_bonds_since_the_reactants": "Y103–H168 and O131–Y139 formed, and Y110–O131 parted"}, {"state": "the path's start", "is": "a minimum", "energy_eV": -1.5, "lengths_Å": {"H135–C140": 2.21, "Y139–O129": 3.28, "O129–H135": 0.98, "Y139–O123": 2.2, "Y139–C140": 4.48, "Y139–C141": 3.46, "Y139–C142": 2.78, "Y139–C143": 3.67, "Y139–C144": 4.59}, "other_bonds_since_the_reactants": "O132–Y139 formed, and Y111–O132, Y139–C150, Y139–C151 and Y139–C152 parted"}, {"state": "the saddle", "is": "a saddle", "energy_eV": -0.8, "lengths_Å": {"H135–C140": 1.27, "Y139–O129": 3.52, "O129–H135": 1.42, "Y139–O123": 2.16, "Y139–C140": 4.0, "Y139–C141": 3.19, "Y139–C142": 3.02, "Y139–C143": 3.85, "Y139–C144": 4.4}, "angles_deg": {"O129–H135–C140": 172, "Y139–C140–H135": 59, "H135–O129–Y139": 79, "C140–Y139–O129": 41, "C141–Y139–O129": 60, "C142–Y139–O129": 74, "C143–Y139–O129": 63, "C144–Y139–O129": 46}, "imaginary_wavenumber_per_cm": 689, "bonded_neighbours_Å": {"O123": "Y139 2.16, Y107 2.34, Y102 2.38, Y110 2.44", "O129": "Y107 2.26, Y108 2.28, Y116 2.35", "H135": "C140 1.27", "Y139": "O123 2.16, O132 2.33, C162 2.65, C161 2.69, C163 2.69, C164 2.72, C160 2.73, C154 2.73, C153 2.76", "C140": "H145 1.09, H135 1.27, C141 1.45, C144 1.46", "C141": "H146 1.08, C142 1.38, C140 1.45", "C142": "H147 1.08, C141 1.38, C143 1.44", "C143": "H148 1.08, C144 1.37, C142 1.44", "C144": "H149 1.08, C143 1.37, C140 1.46"}, "bader_charges_e": {"O123": -1.46, "O129": -1.4, "H135": 0.36, "Y139": 2.08, "C140": -0.17, "C141": -0.1, "C142": -0.13, "C143": -0.06, "C144": -0.12}, "gap_eV": {"r²SCAN+rVV10": 3.62, "HSE06-D3(BJ)": 4.11}, "dipole_e_Å": -0.69, "other_bonds_since_the_reactants": "Y102–C150 and O132–Y139 formed, and Y111–O132, Y139–C150, Y139–C151 and Y139–C152 parted"}, {"state": "the path's end", "is": "a minimum", "energy_eV": -1.18, "lengths_Å": {"H135–C140": 1.1, "Y139–O129": 2.35, "O129–H135": 4.02, "Y139–O123": 2.23, "Y139–C140": 4.72, "Y139–C141": 4.81, "Y139–C142": 4.24, "Y139–C143": 3.66, "Y139–C144": 3.98}, "bonded_neighbours_Å": {"O123": "Y139 2.23, Y107 2.28, Y102 2.36, Y110 2.58", "O129": "Y107 2.28, Y139 2.35, Y116 2.36, Y108 2.44", "H135": "C140 1.10", "Y139": "O123 2.23, O132 2.30, O129 2.35, C163 2.67, C164 2.68, C162 2.68, C160 2.69, C161 2.69, C153 2.92", "C140": "H145 1.10, H135 1.10, C141 1.50, C144 1.50", "C141": "H146 1.08, C142 1.35, C140 1.50", "C142": "H147 1.08, C141 1.35, C143 1.46", "C143": "H148 1.08, C144 1.35, C142 1.46", "C144": "H149 1.09, C143 1.35, C140 1.50"}, "bader_charges_e": {"O123": -1.46, "O129": -1.46, "H135": 0.01, "Y139": 2.1, "C140": 0.01, "C141": -0.04, "C142": -0.03, "C143": -0.07, "C144": -0.09}, "gap_eV": {"r²SCAN+rVV10": 3.29, "HSE06-D3(BJ)": 3.76}, "dipole_e_Å": -0.72, "other_bonds_since_the_reactants": "Y102–C150 and O132–Y139 formed, and Y111–O132, Y139–C150, Y139–C151 and Y139–C152 parted"}, {"state": "the surface after the step", "is": "a minimum", "lengths_Å": {"Y139–O129": 2.36, "Y139–O123": 2.21}, "bonded_neighbours_Å": {"O123": "Y139 2.21, Y107 2.28, Y102 2.38, Y110 2.56", "O129": "Y107 2.28, Y116 2.36, Y139 2.36, Y108 2.44", "Y139": "O123 2.21, O132 2.28, O129 2.36, C163 2.67, C164 2.67, C160 2.68, C162 2.68, C161 2.69, C153 2.92"}, "bader_charges_e": {"O123": -1.46, "O129": -1.46, "Y139": 2.1}, "gap_eV": {"r²SCAN+rVV10": 3.25, "HSE06-D3(BJ)": 3.73}, "band_edges_from_the_vacuum_eV": {"r²SCAN+rVV10": {"highest_filled": -5.24, "lowest_empty": -1.99}, "HSE06-D3(BJ)": {"highest_filled": -5.63, "lowest_empty": -1.9}}, "dipole_e_Å": -0.84, "other_bonds_since_the_reactants": "Y102–C150 and O132–Y139 formed, and Y111–O132, Y139–C150, Y139–C151 and Y139–C152 parted"}, {"state": "the leaving gas", "is": "a molecule of C₅H₆", "lengths_Å": {"H135–C140": 1.1}, "bonded_neighbours_Å": {"H135": "C140 1.10", "C140": "H135 1.10, H145 1.10, C144 1.50, C141 1.50", "C141": "H146 1.08, C142 1.35, C140 1.50", "C142": "H147 1.08, C141 1.35, C143 1.46", "C143": "H148 1.08, C144 1.35, C142 1.46", "C144": "H149 1.08, C143 1.35, C140 1.50"}, "bader_charges_e": {"H135": 0.03, "C140": 0.02, "C141": -0.05, "C142": -0.04, "C143": -0.04, "C144": -0.05}, "homo_lumo_gap_eV": {"r²SCAN+rVV10": 4.15, "HSE06-D3(BJ)": 5.0}}]}, "structures": {"about": "Positions in Å of the reacting groups and the atoms that hold them, with the vacuum along +z. The slab is periodic in its plane, so two bonded atoms may be printed a cell apart. The minima and saddles are r²SCAN+rVV10's.", "the path's start": "Y102 -1.98 9.92 14.17; Y107 -3.91 12.94 14.12; Y108 -7.46 12.95 14.31; Y110 0.09 12.89 14.46; Y116 -5.76 9.80 14.72; O123 -2.07 12.05 15.19; O129 -5.54 12.10 15.53; O132 -3.56 9.63 15.93; H135 -5.76 12.17 16.48; Y139 -2.78 11.45 17.19; C140 -7.15 11.66 18.12; C141 -5.88 11.85 18.67; C142 -5.12 10.67 18.47; C143 -5.97 9.74 17.80; C144 -7.22 10.35 17.60; H145 -7.96 12.38 18.17; H146 -5.56 12.73 19.22; H147 -4.24 10.39 19.03; H148 -5.74 8.69 17.61; H149 -8.07 9.85 17.15; C150 -0.60 8.67 16.59; C151 -1.47 7.65 17.03; C152 -2.08 8.09 18.22; C153 -1.58 9.37 18.53; C154 -0.65 9.73 17.52; H155 0.06 8.62 15.73; H156 -1.66 6.69 16.56; H157 -2.80 7.53 18.81; H158 -1.76 9.90 19.45; H159 0.00 10.59 17.53; C160 -1.42 12.50 19.29; C161 -2.78 12.86 19.46; C162 -3.12 13.76 18.41; C163 -1.97 13.96 17.62; C164 -0.93 13.18 18.15; H165 -0.85 11.85 19.94; H166 -3.43 12.52 20.25; H167 -4.08 14.23 18.25; H168 -1.91 14.55 16.73; H169 0.09 13.14 17.78", "the saddle": "Y102 -1.97 9.92 14.18; Y107 -3.96 12.92 14.18; Y108 -7.41 12.94 14.33; Y110 0.10 12.90 14.45; Y116 -5.75 9.86 14.66; O123 -2.05 12.05 15.22; O129 -5.62 12.06 15.45; O132 -3.58 9.73 16.02; H135 -6.11 11.89 16.77; Y139 -2.64 11.48 17.22; C140 -6.58 11.56 17.91; C141 -5.42 11.67 18.77; C142 -4.88 10.41 18.94; C143 -5.73 9.46 18.28; C144 -6.79 10.13 17.72; H145 -7.42 12.24 18.05; H146 -5.06 12.59 19.21; H147 -4.00 10.16 19.52; H148 -5.56 8.39 18.24; H149 -7.58 9.67 17.15; C150 -0.60 8.68 16.54; C151 -1.46 7.68 17.03; C152 -1.97 8.13 18.26; C153 -1.41 9.39 18.55; C154 -0.55 9.74 17.48; H155 0.00 8.63 15.64; H156 -1.71 6.74 16.56; H157 -2.67 7.59 18.89; H158 -1.52 9.92 19.48; H159 0.14 10.58 17.45; C160 -1.09 12.53 19.21; C161 -2.42 12.87 19.51; C162 -2.87 13.78 18.52; C163 -1.80 14.01 17.63; C164 -0.71 13.23 18.04; H165 -0.45 11.87 19.78; H166 -2.98 12.52 20.36; H167 -3.83 14.26 18.47; H168 -1.84 14.61 16.74; H169 0.27 13.21 17.57", "the path's end": "Y102 -2.00 9.92 14.22; Y107 -3.94 12.94 14.08; Y108 -7.36 12.92 14.44; Y110 0.08 12.90 14.47; Y116 -5.75 9.83 14.56; O123 -2.21 12.04 15.26; O129 -5.40 11.95 15.52; O132 -3.83 9.47 15.91; H135 -7.81 11.68 18.72; Y139 -3.58 11.51 16.94; C140 -7.69 10.65 19.09; C141 -6.86 10.58 20.33; C142 -5.81 9.77 20.10; C143 -5.86 9.28 18.73; C144 -6.96 9.77 18.12; H145 -8.71 10.27 19.26; H146 -7.10 11.10 21.24; H147 -5.03 9.52 20.81; H148 -5.15 8.58 18.30; H149 -7.32 9.52 17.12; C150 -0.78 8.86 16.64; C151 -1.55 7.77 17.12; C152 -2.29 8.21 18.22; C153 -1.99 9.58 18.44; C154 -1.04 9.97 17.47; H155 -0.03 8.82 15.86; H156 -1.57 6.76 16.72; H157 -2.95 7.60 18.82; H158 -2.30 10.16 19.30; H159 -0.54 10.93 17.42; C160 -2.44 12.94 18.91; C161 -3.62 12.41 19.48; C162 -4.73 13.01 18.84; C163 -4.23 13.92 17.88; C164 -2.82 13.88 17.92; H165 -1.43 12.69 19.19; H166 -3.68 11.69 20.28; H167 -5.76 12.80 19.06; H168 -4.82 14.51 17.19; H169 -2.15 14.43 17.28"}, "notes_on_the_results": {"doubts": ["The path starts where Y139–C140, Y139–C143, Y139–C144, Y139–C150, Y139–C151 and Y139–C152 parted already. No path up to there was converged, so a higher saddle may come first."]}, "run_times": ["search for the step's paths with the learned potential PET-MAD and D3(BJ) (169 atoms): 8,469 s on 16 vCPUs (AMD EPYC).", "first guesses at the step's saddles with the learned potential PET-MAD and D3(BJ) (169 atoms): 767 s on 16 vCPUs (AMD EPYC).", "searches for saddles and their ends with a learned potential, and not DFT, 3 runs (169 atoms): 56 to 405 s each on one shared H100.", "turning groups about their bonds, with no energies: 4 s on 4 vCPUs (AMD EPYC).", "relaxations with a learned potential, and not DFT, 2 runs (158 to 169 atoms): 42 to 46 s each on one shared H100.", "checks of the proposed structures with the learned potential PET-MAD and D3(BJ), 2 runs (169 atoms): 112 to 561 s each on 8 vCPUs (AMD EPYC, Intel Xeon).", "r²SCAN+rVV10 relaxation in our DFT code, with the learned potential PET-MAD choosing the steps, 9 runs (138 to 169 atoms): 71 to 321 s each on 16 vCPUs (AMD EPYC, Intel Xeon).", "r²SCAN+rVV10 single point in our DFT code, with a search for lower electronic states, 12 runs (138 to 169 atoms): 137 to 984 s each on 16 vCPUs (AMD EPYC, Intel Xeon).", "r²SCAN+rVV10 relaxation of a molecule in our DFT code, with the learned potential PET-MAD choosing the steps (31 atoms): 23 s on 16 vCPUs (AMD EPYC).", "r²SCAN+rVV10 single point of a molecule in our DFT code, with a search for lower electronic states (31 atoms): 37 s on 16 vCPUs (AMD EPYC).", "r²SCAN+rVV10 search for saddles and their ends in our DFT code, with the learned potential PET-MAD choosing the steps, 3 runs (169 atoms): 1,360 to 4,185 s each on 16 vCPUs (AMD EPYC, Intel Xeon).", "search for the lowest product with the learned potential PET-MAD and D3(BJ) (169 atoms): 1,137 s on 16 vCPUs (AMD EPYC).", "r²SCAN+rVV10 relaxation of a molecule in our DFT code, with the learned potential PET-MAD choosing the steps, 2 runs (11 atoms): 18 to 113 s each on 8 vCPUs (AMD EPYC, Intel Xeon).", "r²SCAN+rVV10 single point of a molecule in our DFT code, with a search for lower electronic states, 2 runs (11 atoms): 28 to 48 s each on 8 vCPUs (AMD EPYC, AMD EPYC 9755).", "rev-vdW-DF2 single point in our DFT code, with a search for lower electronic states, 2 runs (138 to 158 atoms): 102 to 287 s each on 16 vCPUs (Intel Xeon).", "RPBE single point in our DFT code, with a search for lower electronic states, 2 runs (138 to 158 atoms): 62 to 120 s each on 16 vCPUs (AMD EPYC, Intel Xeon).", "HSE06-D3(BJ) single point in our DFT code, with a search for lower electronic states (158 atoms): 25 s on one H100.", "ωB97M-V single point in our DFT code, with a search for lower electronic states (158 atoms): 122 s on one H100.", "rev-vdW-DF2 single point of a molecule in our DFT code, with a search for lower electronic states (31 atoms): 30 s on 16 vCPUs (AMD EPYC).", "RPBE single point of a molecule in our DFT code, with a search for lower electronic states (31 atoms): 13 s on 16 vCPUs (AMD EPYC).", "HSE06-D3(BJ) single point of a molecule in our DFT code, with a search for lower electronic states (31 atoms): 15 s on one H100.", "ωB97M-V single point of a molecule in our DFT code, with a search for lower electronic states (31 atoms): 27 s on one H100.", "rev-vdW-DF2 single point of a molecule in our DFT code, with a search for lower electronic states (11 atoms): 32 s on 8 vCPUs (Intel Xeon).", "RPBE single point of a molecule in our DFT code, with a search for lower electronic states (11 atoms): 18 s on 8 vCPUs (Intel Xeon).", "HSE06-D3(BJ) single point of a molecule in our DFT code, with a search for lower electronic states (11 atoms): 37 s on 8 vCPUs (Intel Xeon).", "ωB97M-V single point of a molecule in our DFT code, with a search for lower electronic states (11 atoms): 142 s on 8 vCPUs (Intel Xeon).", "HSE06-D3(BJ) single point in our DFT code, with a search for lower electronic states (138 atoms): 23 s on one H200.", "ωB97M-V single point in our DFT code, with a search for lower electronic states (138 atoms): 56 s on one H200.", "rev-vdW-DF2 single points on 4 structures in our DFT code, with a search for lower electronic states (169 atoms): 341 s on 16 vCPUs (AMD EPYC).", "RPBE single points on 4 structures in our DFT code, with a search for lower electronic states (169 atoms): 620 s on 16 vCPUs (Intel Xeon).", "HSE06-D3(BJ) single points on 4 structures in our DFT code, with a search for lower electronic states (169 atoms): 111 s on one H100.", "ωB97M-V single points on 4 structures in our DFT code, with a search for lower electronic states (169 atoms): 281 s on one H100.", "r²SCAN+rVV10 force constants by finite differences in our DFT code, 6 runs (31 to 169 atoms): 437 to 3,775 s each on 16 vCPUs (AMD EPYC, Intel Xeon 6975P-C, Intel Xeon Platinum 8375C).", "r²SCAN+rVV10 force constants by finite differences in our DFT code (11 atoms): 404 s on 8 vCPUs (Intel Xeon)."]}